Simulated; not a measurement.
{"formula": "Sr4Ga2Bi5", "space_group": "P2/m", "property": "plasma frequency and Fermi velocity", "method": {"name": "r²SCAN+rVV10", "program": "The DFT code and BoltzTraP2 26.3.1", "known_error": "In our tests on 28 metals, its plasma frequencies missed the measured ones by 13% in the median and were mostly too high, most of all in the magnets Fe and FeSn, at 1.7 and 2.6 times the measured."}, "notes": ["BoltzTraP2 interpolated the bands from 1155 irreducible k-points. The sums over the Fermi surface are at 300 K, without spin–orbit coupling. The plasma frequency is Drude's, unscreened. All electrons are taken to have one mean free path λ, which isn't calculated. Correlations that make electrons heavier are left out."], "values": {"plasma_frequency_eV": 3.28, "rms_fermi_velocity_1e5_m_per_s": 6.23, "resistivity_times_mean_free_path_1e-16_ohm_m2": 30.9, "lowest_plasma_frequency_eV": 2.7, "highest_plasma_frequency_eV": 3.76, "resistivity_times_mean_free_path_along_best_axis_1e-16_ohm_m2": 26.1, "resistivity_times_mean_free_path_along_worst_axis_1e-16_ohm_m2": 38.9}, "structure": {"cell": {"a": 7.956, "b": 4.666, "c": 9.75, "beta": 92.11}, "sites": [["Sr", "2m", 0.2317, 0, 0.6032], ["Sr", "2m", 0.2893, 0, 0.1231], ["Ga", "2n", 0.4357, 0.5, 0.3855], ["Bi", "1b", 0, 0.5, 0], ["Bi", "2n", 0.0923, 0.5, 0.3366], ["Bi", "2n", 0.3707, 0.5, 0.8456]], "relaxed_in": "r²SCAN+rVV10", "starting_structure": "a calculated one from the Alexandria database"}, "ground_state": {"method": "r²SCAN+rVV10", "program": "dft", "energy_above_hull_meV_per_atom": 85, "magnetic_order": "none"}, "notes_on_the_results": {"notes": ["The plasma frequency is 3.76 eV along [10−1], 3.29 at 12° from [101] and 2.70 along b, with a root mean square of 3.28. On their own k-mesh, these sums have 0.35 states per eV and atom at the Fermi level.", "The resistivity times λ is 26.1 × 10⁻¹⁶ Ω m² at 13° from [10−1], 30.1 along [101] and 38.9 along b, with a harmonic mean of 30.9."]}, "run_times": {"this_property": ["r²SCAN+rVV10 single point with band energies, 7 runs (11 atoms, 120 k-points): from 14 s (bands at 63 k-points) to 47 s (bands at 1,155 k-points) on 16 vCPUs, summing to 3.0 min.", "BoltzTraP2, band interpolation and Boltzmann transport, 4 runs (11 atoms, 6 bands): from 3 s (63 irreducible k-points) to 7 s (1,155 irreducible k-points) on 4 vCPUs (AMD EPYC), summing to 19 s.", "Together these used 49 vCPU-minutes."]}}